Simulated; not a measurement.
{"formula": "La4Zr3O12", "space_group": "P1", "property": "piezoelectric response", "method": {"name": "r²SCAN, from the Berry phases and stresses of strained cells, the Born charges and the vibrations at Γ, at 0 K", "program": "dft", "known_error": "In our tests of r²SCAN on three crystals like wurtzite, d₃₃ was 2 to 20% from the measured one, and a soft crystal's coefficients, or those whose electrons' and atoms' parts largely cancel, can be much further off."}, "notes": ["The coefficients are the independent ones of one domain, in Voigt's notation, with x along a and y in the plane of a and b. e is for a held strain, and d for a free crystal. Both change sign in the inverted crystal.", "The remaining notes are on the crystal's structure and ground state.", "The gap in r²SCAN is typically 20 to 30% too narrow, by our tests."], "caution": "Some of these results are doubtful; see the notes after them.", "values": {"largest_longitudinal_e_C_per_m2": 3.5, "largest_longitudinal_d_pC_per_N": null, "largest_shear_d_pC_per_N": null, "size_of_hydrostatic_d_pC_per_N": null, "largest_longitudinal_g_mV_m_per_N": 152, "largest_thickness_coupling_k2_percent": 31.0, "largest_shear_thickness_coupling_k2_percent": null, "largest_clamped_film_e31f_C_per_m2": 3.86, "largest_harvesting_figure_GPa": null, "e_C_per_m2": {"e11": 0.92, "e12": 0.65, "e13": 1.36, "e14": -0.18, "e15": -0.77, "e16": 0.01, "e21": -0.08, "e22": 1.75, "e23": 1.16, "e24": -0.74, "e25": -0.22, "e26": -0.17, "e31": -0.91, "e32": -1.88, "e33": -1.61, "e34": 0.68, "e35": 0.8, "e36": 0.29}, "d_pC_per_N": null}, "structure": {"cell": {"a": 6.622, "b": 6.635, "c": 6.638, "alpha": 98.03, "beta": 98.81, "gamma": 100.44}, "sites": [["La", "1a", 0, 0, 0], ["La", "1a", 0.0981, 0.2662, 0.5671], ["La", "1a", 0.4024, 0.788, 0.7201], ["La", "1a", 0.5629, 0.0938, 0.2636], ["Zr", "1a", 0.3245, 0.5352, 0.1561], ["Zr", "1a", 0.7177, 0.4068, 0.8758], ["Zr", "1a", 0.8445, 0.7008, 0.4631], ["O", "1a", 0.023, 0.3791, 0.9584], ["O", "1a", 0.1016, 0.9446, 0.6737], ["O", "1a", 0.1052, 0.5824, 0.4159], ["O", "1a", 0.275, 0.2513, 0.2676], ["O", "1a", 0.2855, 0.81, 0.0546], ["O", "1a", 0.3974, 0.4544, 0.8392], ["O", "1a", 0.5244, 0.7588, 0.4076], ["O", "1a", 0.6384, 0.0971, 0.9184], ["O", "1a", 0.663, 0.4872, 0.1846], ["O", "1a", 0.7522, 0.3183, 0.5696], ["O", "1a", 0.7701, 0.6994, 0.7692], ["O", "1a", 0.8801, 0.9529, 0.3097]], "relaxed_in": "r²SCAN", "starting_structure": "a guess, made by putting other elements into another crystal's structure, and relaxing or resizing it with learned potentials"}, "ground_state": {"method": "r²SCAN", "program": "dft", "energy_above_hull_meV_per_atom": 65, "magnetic_order": "none"}, "notes_on_the_results": {"notes": ["Elastic constants, with the atoms free and no field: C₁₁ = 228, C₁₂ = 102, C₁₃ = 100, C₂₂ = 135, C₂₃ = 59.8, C₃₃ = 209, C₄₄ = 54.1, C₅₅ = 59.6 and C₆₆ = 73.7 GPa, among others.", "The longitudinal e is largest in size along (x, y, z) = (−0.29, −0.63, 0.72), at −3.50 C/m². Of that, +0.03 comes from the electrons with the atoms held, and −3.53 from the atoms' shifts, to which the vibration at 68 cm⁻¹ (40% O, 32% Zr and 28% La, by kinetic energy) gives −2.19.", "A plate's most nearly longitudinal thickness vibration has a coupling k² of up to 31.0%, with the plate's normal along (x, y, z) = (−0.06, −0.86, 0.51). Along it, the static permittivity with the cell held is 28.9, and the stiffness against stretching is 89 GPa. A shear thickness vibration's k² is too unsure to count as a result, since a small error in the forces would change it by more than a quarter.", "In a film that its substrate holds in the plane, the transverse coefficient e₃₁,f, which is the charge on its faces for a stretch in the plane, is up to 3.86 C/m² in size, with the film's normal along (x, y, z) = (−0.16, −0.77, 0.62). With that normal, e₃₁,f is +3.86 C/m² for a stretch along (x, y, z) = (0.87, 0.18, 0.45), against +0.40 for one across that. Of the +3.86, −0.04 comes from the electrons with the atoms held, and +3.90 from the atoms' shifts, to which the vibration at 68 cm⁻¹ (40% O, 32% Zr and 28% La, by kinetic energy) gives +2.85. Its square over the permittivity is too unsure to count as a result, since a small error in the forces would change that by more than a quarter.", "The strain coefficients d are too unsure to count one by one, since together they would change by more than a quarter with C₁₁, C₂₂, … C₆₆ each 1 GPa stiffer and the vibrations stiffer by their likely error. Most of that change comes from the vibrations, the lowest of which is at 68 cm⁻¹. So stiffened, the largest longitudinal d would be 47.4 pC/N and the largest shear coefficient would be 55.2 pC/N. A plate's largest voltage coefficient g is less sensitive, and is 152 mV m/N in size, with the field along (x, y, z) = (0.00, −0.89, 0.45). The hydrostatic coefficient is too unsure to count as a result, since a small error in the forces would change it by more than a quarter.", "Those oversensitive figures came out as follows: the shear k² 32.5%, e₃₁,f²/ε 38.4 GPa, the largest longitudinal d 74.0 pC/N, the largest shear coefficient 86.9 pC/N and the hydrostatic coefficient 45.9 pC/N.", "The remaining notes are on the crystal's structure and ground state.", "Another structure of this formula, one built by analogy with a form of Y₄Zr₃O₁₂, in space group P-1, lies 24 meV per atom below the crystal."]}, "run_times": {"this_property": ["r²SCAN DFPT Γ-point phonons, permittivity and Born charges with their ground state (19 atoms, 36 k-points, further k-points of its own for the field's response): 81 s on 16 vCPUs (AMD EPYC).", "r²SCAN single point with Berry-phase polarisation, 13 runs (19 atoms, 4×4×4 k-mesh): 11 to 15 s each on 16 vCPUs (AMD EPYC), summing to 2.9 min.", "Together these used 68 vCPU-minutes."]}}